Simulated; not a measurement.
{"material": "amorphous Si₀.₉Ge₀.₁O₂ on InGaAs₂", "family": "amorphous insulators on silicon, germanium and other cubic channels", "design": {"channel": "InGaAs2", "host": "Si", "guest": "Ge", "share": 0.1, "nitrogen": 0}, "what": "one cell of amorphous Si₀.₉Ge₀.₁O₂", "formula": "Ge4O78Si35", "method": "Quenched from the melt with the learned potential PET-MAD, which also gave the vibrations, and relaxed with its cell in r²SCAN (our DFT code). The gap with vibrations is from one snapshot, so its difference from the gap at rest is noisy. A gap is at Γ. It passes over one filled level for every 20 anions, and up to as many empty ones that are spread over fewer than ten atoms. The optical permittivity is from r²SCAN in VASP.", "check_against_measurements": {"summary": "This method failed its check, against internal photoemission from one group on 12 channels and photoemission from seven groups on silicon. Between channels, a change in the insulator's conduction edge over the channel's valence edge was 0.68 eV off (root mean square), where 0.5 was allowed and predicting no change gives 0.70. A change of insulator was 0.69 eV off for electrons, against 0.64, and 0.87 for holes, against 0.92. Without silica, both were about twice as far off as predicting no change. Against internal photoemission, the conduction edges of insulators other than silica lay 0.5 eV too low on silicon, on average, and 0.5 eV too high on germanium. Barriers for holes were 0.7 eV too high on average, and Al₂O₃'s and HfO₂'s on silicon 0.9 to 2.3 eV too high. Nine of the alloy channels weren't compared, SiGe among them. The channel's gap, which the barrier for electrons subtracts, is unchecked, as are the density, the permittivity and the bonds.", "properties": {}}, "caveats": ["By our own rule, a cell is partly crystallised if its cations' strongest Bragg peak is over half a perfect crystal's. Glassy ones have 0.15 to 0.4 of it, and some lie between.", "The hybrid's gaps of these glasses can miss those of real films by about 2 eV either way. Silica's is 9.9 eV against a measured 8.9 (Afanas'ev and Stesmans, 2000)."], "quench_ps": 13.8, "partly_crystallised": false, "density_g_cm3": 2.353, "optical_permittivity_zz": 2.16, "gap_ev": {"r2scan": 6.233, "hse06": 6.543, "dielectric_dependent_pbe0": 9.652, "dielectric_dependent_pbe0_with_vibrations": 9.195}, "cations": {"Ge": {"anions_around": 4.0, "median_bond_angstrom": 1.737}, "Si": {"anions_around": 4.0, "median_bond_angstrom": 1.62}}, "largest_force_left_ev_angstrom": 0.042, "structure_from_learned_potential": {"lattice_angstrom": [[12.212, 0.0, 0.0], [0.0, 12.212, 0.0], [0.0, 0.0, 12.212]], "sites_fractional": [["Si", 0.3448, 0.4442, 0.2544], ["O", 0.7574, 0.6129, 0.5733], ["Si", 0.9623, 0.5816, 0.1425], ["O", 0.018, 0.3706, 0.3217], ["O", 0.9345, 0.1808, 0.3783], ["O", 0.7674, 0.8352, 0.5483], ["O", 0.0314, 0.7771, 0.891], ["Si", 0.6877, 0.1577, 0.9267], ["O", 0.4187, 0.3353, 0.2461], ["Ge", 0.3741, 0.9457, 0.4395], ["O", 0.557, 0.266, 0.4128], ["O", 0.2563, 0.1037, 0.2454], ["O", 0.7639, 0.0383, 0.6082], ["O", 0.4653, 0.3249, 0.5942], ["Si", 0.7133, 0.8369, 0.0953], ["O", 0.0907, 0.9909, 0.8688], ["O", 0.8733, 0.3983, 0.9163], ["O", 0.4041, 0.7463, 0.9372], ["O", 0.4309, 0.8619, 0.7535], ["O", 0.7224, 0.5796, 0.2391], ["O", 0.2203, 0.4105, 0.2797], ["O", 0.236, 0.6309, 0.4635], ["O", 0.1035, 0.2587, 0.4876], ["O", 0.4522, 0.5392, 0.9504], ["O", 0.849, 0.2204, 0.6799], ["Si", 0.7099, 0.6571, 0.9164], ["Si", 0.9498, 0.6725, 0.8951], ["O", 0.9941, 0.0531, 0.0418], ["Si", 0.5125, 0.9935, 0.0287], ["Si", 0.1007, 0.4112, 0.2255], ["Si", 0.2281, 0.2934, 0.5109], ["O", 0.3547, 0.5072, 0.1381], ["Si", 0.4646, 0.2716, 0.1388], ["O", 0.7279, 0.7998, 0.2229], ["O", 0.0803, 0.5371, 0.1837], ["O", 0.2546, 0.0295, 0.4559], ["Si", 0.7919, 0.6915, 0.2669], ["Si", 0.4869, 0.6038, 0.652], ["O", 0.7302, 0.3679, 0.2886], ["O", 0.8164, 0.9149, 0.0595], ["O", 0.9863, 0.3761, 0.727], ["Si", 0.4688, 0.6476, 0.8797], ["Si", 0.1129, 0.865, 0.8311], ["O", 0.4295, 0.9579, 0.9321], ["Si", 0.8866, 0.3428, 0.6472], ["O", 0.4609, 0.9251, 0.55], ["O", 0.1041, 0.3268, 0.1223], ["O", 0.3206, 0.8201, 0.3934], ["Si", 0.3075, 0.116, 0.3667], ["O", 0.4119, 0.5447, 0.5631], ["Ge", 0.3896, 0.2543, 0.6921], ["O", 0.8182, 0.7, 0.3945], ["O", 0.2156, 0.0382, 0.0472], ["Ge", 0.1568, 0.3281, 0.9885], ["Si", 0.7607, 0.4587, 0.197], ["Si", 0.5835, 0.3053, 0.5355], ["Si", 0.7456, 0.4044, 0.9553], ["Si", 0.7014, 0.501, 0.6125], ["Si", 0.9769, 0.4413, 0.8427], ["O", 0.6464, 0.217, 0.6115], ["O", 0.7071, 0.5245, 0.9122], ["Si", 0.1072, 0.071, 0.9745], ["Si", 0.8301, 0.952, 0.5348], ["Si", 0.7384, 0.1473, 0.6775], ["O", 0.1222, 0.8119, 0.4941], ["O", 0.9561, 0.9373, 0.5753], ["O", 0.7235, 0.1444, 0.3434], ["O", 0.7098, 0.7181, 0.0347], ["O", 0.287, 0.386, 0.9712], ["O", 0.7138, 0.4111, 0.0839], ["O", 0.518, 0.7253, 0.6076], ["O", 0.5756, 0.2138, 0.183], ["O", 0.4283, 0.2085, 0.8109], ["O", 0.8892, 0.4732, 0.1681], ["O", 0.2449, 0.4238, 0.5074], ["O", 0.8231, 0.704, 0.8631], ["O", 0.4238, 0.0085, 0.1287], ["Si", 0.8666, 0.0386, 0.0753], ["O", 0.3041, 0.2368, 0.4175], ["O", 0.9595, 0.6196, 0.0167], ["Si", 0.8222, 0.7164, 0.5246], ["O", 0.3833, 0.5151, 0.3581], ["O", 0.4153, 0.6188, 0.7619], ["O", 0.9458, 0.7233, 0.5758], ["O", 0.3073, 0.7813, 0.6012], ["O", 0.0864, 0.4222, 0.9113], ["O", 0.1292, 0.1974, 0.9367], ["O", 0.0928, 0.8406, 0.703], ["O", 0.3645, 0.1993, 0.0895], ["O", 0.79, 0.4294, 0.679], ["O", 0.6525, 0.4183, 0.5206], ["O", 0.9123, 0.6832, 0.21], ["O", 0.6863, 0.2914, 0.9165], ["O", 0.5942, 0.6887, 0.8601], ["O", 0.7929, 0.1221, 0.0019], ["Si", 0.372, 0.857, 0.8716], ["Si", 0.2431, 0.7603, 0.4863], ["O", 0.9773, 0.5715, 0.8136], ["O", 0.701, 0.1148, 0.8007], ["O", 0.2605, 0.2486, 0.6332], ["O", 0.5805, 0.1001, 0.9836], ["Si", 0.3914, 0.4495, 0.0228], ["O", 0.4292, 0.0537, 0.3602], ["Si", 0.0295, 0.8277, 0.588], ["Si", 0.8445, 0.0949, 0.3315], ["Si", 0.3127, 0.0825, 0.1262], ["Ge", 0.6449, 0.2528, 0.3022], ["O", 0.6007, 0.9026, 0.0697], ["O", 0.8409, 0.9865, 0.4071], ["O", 0.241, 0.8505, 0.8605], ["O", 0.9154, 0.35, 0.5172], ["Si", 0.4308, 0.8228, 0.6296], ["O", 0.8655, 0.0666, 0.2048], ["O", 0.4881, 0.3616, 0.046], ["Si", 0.9915, 0.2906, 0.4244], ["Si", 0.3184, 0.5278, 0.4731], ["O", 0.5949, 0.5347, 0.6834]]}, "structure_after_r2scan": {"lattice_angstrom": [[12.048, -0.733, 0.146], [-0.733, 11.891, 0.079], [0.146, 0.079, 12.47]], "sites_fractional": [["Si", 0.3574, 0.4781, 0.2624], ["O", 0.7419, 0.5941, 0.5397], ["Si", 0.97, 0.6051, 0.1465], ["O", 0.0213, 0.4009, 0.3272], ["O", 0.8886, 0.2122, 0.3625], ["O", 0.7611, 0.8272, 0.5451], ["O", 0.0465, 0.8041, 0.8989], ["Si", 0.7061, 0.1551, 0.9389], ["O", 0.425, 0.3685, 0.269], ["Ge", 0.4057, 0.9519, 0.4451], ["O", 0.6139, 0.1974, 0.4334], ["O", 0.2423, 0.0419, 0.265], ["O", 0.7753, 0.0286, 0.6224], ["O", 0.4459, 0.2251, 0.5636], ["Si", 0.6946, 0.8324, 0.0988], ["O", 0.1274, 0.0142, 0.8604], ["O", 0.8792, 0.4173, 0.9176], ["O", 0.4083, 0.7487, 0.9223], ["O", 0.4671, 0.8652, 0.75], ["O", 0.7215, 0.5763, 0.2421], ["O", 0.2261, 0.436, 0.2593], ["O", 0.2323, 0.63, 0.4906], ["O", 0.0716, 0.2456, 0.466], ["O", 0.4747, 0.5503, 0.9546], ["O", 0.8502, 0.2299, 0.6802], ["Si", 0.7123, 0.6611, 0.9177], ["Si", 0.9632, 0.6891, 0.9036], ["O", 0.9955, 0.0429, 0.022], ["Si", 0.5086, 0.9857, 0.0379], ["Si", 0.1002, 0.4426, 0.2239], ["Si", 0.2018, 0.2769, 0.4889], ["O", 0.3957, 0.5439, 0.1511], ["Si", 0.4502, 0.2883, 0.1693], ["O", 0.7184, 0.7974, 0.2226], ["O", 0.0889, 0.5746, 0.1902], ["O", 0.2903, 0.0337, 0.4907], ["Si", 0.7922, 0.7001, 0.2631], ["Si", 0.4838, 0.5954, 0.6533], ["O", 0.7279, 0.3616, 0.2912], ["O", 0.7975, 0.9241, 0.0577], ["O", 0.9843, 0.407, 0.721], ["Si", 0.4786, 0.655, 0.8734], ["Si", 0.1309, 0.8859, 0.8203], ["O", 0.4357, 0.9627, 0.932], ["Si", 0.8838, 0.3601, 0.645], ["O", 0.5005, 0.9307, 0.5417], ["O", 0.078, 0.3589, 0.1214], ["O", 0.3286, 0.8273, 0.403], ["Si", 0.3033, 0.0997, 0.3683], ["O", 0.3993, 0.525, 0.5748], ["Ge", 0.3324, 0.1348, 0.6215], ["O", 0.8277, 0.7177, 0.385], ["O", 0.2098, 0.0332, 0.056], ["Ge", 0.1496, 0.351, 0.9986], ["Si", 0.7615, 0.4582, 0.2002], ["Si", 0.5797, 0.2479, 0.547], ["Si", 0.7494, 0.4106, 0.9582], ["Si", 0.6855, 0.4844, 0.6065], ["Si", 0.9871, 0.4602, 0.8401], ["O", 0.6372, 0.1849, 0.643], ["O", 0.704, 0.5243, 0.9132], ["Si", 0.1199, 0.077, 0.9742], ["Si", 0.8297, 0.9536, 0.533], ["Si", 0.7439, 0.1341, 0.6928], ["O", 0.1299, 0.8146, 0.5052], ["O", 0.9616, 0.9421, 0.5534], ["O", 0.7144, 0.112, 0.2675], ["O", 0.6949, 0.7138, 0.0358], ["O", 0.2836, 0.4205, 0.0034], ["O", 0.7197, 0.4116, 0.0857], ["O", 0.5188, 0.7213, 0.6013], ["O", 0.5503, 0.2205, 0.2025], ["O", 0.3411, 0.0446, 0.7196], ["O", 0.8942, 0.4871, 0.1785], ["O", 0.2318, 0.4116, 0.4867], ["O", 0.8367, 0.7134, 0.8769], ["O", 0.4138, 0.0057, 0.1288], ["Si", 0.8741, 0.0436, 0.0764], ["O", 0.2718, 0.2231, 0.3914], ["O", 0.9726, 0.6307, 0.0202], ["Si", 0.8155, 0.7132, 0.5137], ["O", 0.3813, 0.5506, 0.3687], ["O", 0.4184, 0.6107, 0.7648], ["O", 0.9347, 0.7236, 0.5753], ["O", 0.32, 0.798, 0.6072], ["O", 0.0957, 0.4259, 0.8977], ["O", 0.1477, 0.2125, 0.9584], ["O", 0.0823, 0.862, 0.7015], ["O", 0.3401, 0.2018, 0.1442], ["O", 0.7816, 0.4334, 0.6728], ["O", 0.6235, 0.3823, 0.5376], ["O", 0.913, 0.7075, 0.1999], ["O", 0.6925, 0.2881, 0.9193], ["O", 0.6105, 0.6989, 0.8482], ["O", 0.8127, 0.1406, 0.015], ["Si", 0.3857, 0.8629, 0.8563], ["Si", 0.2478, 0.7652, 0.5012], ["O", 0.9982, 0.596, 0.8201], ["O", 0.7209, 0.1017, 0.8194], ["O", 0.2258, 0.2193, 0.6021], ["O", 0.5971, 0.0942, 0.004], ["Si", 0.4051, 0.4716, 0.0414], ["O", 0.4328, 0.0638, 0.3519], ["Si", 0.0272, 0.8357, 0.5865], ["Si", 0.8351, 0.0931, 0.3134], ["Si", 0.3016, 0.0663, 0.1447], ["Ge", 0.6492, 0.2285, 0.3006], ["O", 0.5781, 0.8856, 0.0821], ["O", 0.8244, 0.0011, 0.4107], ["O", 0.2547, 0.8513, 0.8337], ["O", 0.9139, 0.369, 0.5168], ["Si", 0.453, 0.8287, 0.6285], ["O", 0.8985, 0.0595, 0.2045], ["O", 0.4773, 0.368, 0.0645], ["Si", 0.9726, 0.3088, 0.4174], ["Si", 0.3112, 0.5297, 0.4813], ["O", 0.5889, 0.5295, 0.6798]]}, "run_times": ["r²SCAN and HSE06 on the channel's crystal in our DFT code (8 atoms): 279 s on 16 vCPUs (AMD EPYC).", "melt, quench and vibrations of the glass with PET-MAD, 6 runs (117 atoms): 914 to 1,904 s each on 4 vCPUs (AMD EPYC, Intel Xeon).", "r²SCAN relaxation of the glass in our DFT code, 6 runs (117 atoms): 102 to 720 s each on 16 vCPUs (AMD EPYC, Intel Xeon).", "levels of the glass in our DFT code, once with HSE06 and twice with dielectric-dependent PBE0, 6 runs (117 atoms): 226 to 558 s each on 16 vCPUs (AMD EPYC, Intel Xeon).", "melt and quench of the insulator on the channel with PET-MAD, 10 runs (259 atoms): 670 to 1,836 s each on 16 vCPUs (AMD EPYC, Intel Xeon).", "r²SCAN relaxation of the stack in our DFT code, 10 runs (259 atoms): 249 to 526 s each on 16 vCPUs (AMD EPYC, Intel Xeon)."]}